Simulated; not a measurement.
{"formula": "Ba2YCu3O7", "space_group": "Pmmm", "property": "sound speeds, the Debye temperature, and rough estimates of the thermal conductivity", "method": {"name": "Christoffel's equation for sound, starting from the crystal as relaxed in r²SCAN", "program": "VASP 6.6.1", "in_general": "The elastic constants, from strained cells in the ground state's own method, give the speeds and the Debye temperature. Cahill's model gives the conductivity of a glass, and Slack's formula a rough one for the crystal, with no scattering calculated and the anharmonicity guessed from Poisson's ratio. In our test on 51 measured crystals, with r²SCAN's elastic constants, Slack's was typically off by a factor of 2.6, either way. The ground state's own program gives the stresses. Our own scripts fit the elastic constants to them, and apply the published formulas.", "caveats": ["The ground state's runs didn't search the filling of the open d or f shell, so a state of lower energy, perhaps with a gap, may have been missed."]}, "values": {"longitudinal_sound_speed_of_a_polycrystal_in_km/s": null, "shear_sound_speed_of_a_polycrystal_in_km/s": null, "Debye_mean_of_the_sound_speeds_in_km/s": null, "highest_sound_speed_in_any_direction_in_km/s": null, "lowest_sound_speed_in_any_direction_in_km/s": null, "acoustic_impedance_of_a_polycrystal_in_MRayl": null, "Debye_temperature_from_the_elastic_constants_in_K": null, "least_lattice_thermal_conductivity_at_300_K_by_Cahill's_model_in_W/(m_K)": null, "lattice_thermal_conductivity_at_300_K_by_Slack's_formula_in_W/(m_K)": null}, "structure": {"cell": {"a": 3.82, "b": 3.871, "c": 11.637}, "sites": [["Ba", "2q", 0, 0, 0.3181], ["Y", "1a", 0, 0, 0], ["Cu", "1h", 0.5, 0.5, 0.5], ["Cu", "2t", 0.5, 0.5, 0.1459], ["O", "1d", 0.5, 0, 0.5], ["O", "2r", 0, 0.5, 0.1222], ["O", "2s", 0.5, 0, 0.1224], ["O", "2t", 0.5, 0.5, 0.3409]], "relaxed_in": "r²SCAN", "starting_structure": "a measured one from the Crystallography Open Database"}, "notes_on_the_results": {"notes": ["Sound, from the elastic constants by VASP's r²SCAN: not settled. A strained cell lies 0.8 meV per atom lower than it would if its stress were linear in the strain, so the stresses give no reliable elastic constants. That can happen where a strain lets an open shell's orbitals or spins settle into another state, or where the crystal is near an instability."]}, "run_times": {"this_calculation": ["The learned potential PET-OMat, finite-difference Hessian to precondition DFT's relaxation, 7 runs (26 atoms): 16 to 18 s each on 4 vCPUs (AMD EPYC), summing to 1.9 min.", "VASP, r²SCAN relaxation in a fixed cell for the elastic constants, 7 runs (26 atoms, 10×10×10 k-mesh, spin-polarised): from 2.3 h (2 steps) to 5.9 h (3 steps) on 32 vCPUs, summing to 31 h.", "Together these used 988 vCPU-hours."]}}